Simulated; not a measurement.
{"series": "dissociative adsorption, as the reaction changes (crystal: 4H-SiC; face: (000-1) with bilayer steps; cover of the other sites: H; at an atom of a step's edge and the lower terrace's nearest (bare Si and bare C))", "what_changes": "the reaction", "about": "These values are gathered from the members' own records, and the series may have further members that aren't given here. A pair of members is compared in the methods that have both. The methods disagree on it if two put it in opposite orders, each by more than any stated margin, and it's otherwise too close to tell if one is within that margin. Signs are counted likewise. A percentage is null where the mean size is within the margin. Agreement between methods doesn't show that they're right.", "quantities": [{"quantity": "the barrier from the lowest earlier minimum on the surface to the saddle, in eV"}, {"quantity": "the largest rise on the whole way from the reactants to the products, any desorption included, in eV"}, {"quantity": "the saddle's energy from the gas, in eV"}, {"quantity": "the adsorption energy, in eV", "methods_and_checks": ["Plane-wave PAW DFT on slabs in the DFT code, with no zero-point terms. A learned potential proposed the structures, r²SCAN+rVV10 converged them, and any other method is a single point on those. This sort of step missed our check against measurements. Against 3 measured activation energies of hydrides' and HCl's sticking on Si(001) and Ge(001), with zero-point terms added and the lowest of our mechanisms for each, r²SCAN+rVV10 was off by 0.33 eV on average (98% of their mean size), and too low in each. On the same structures the error was 0.26 eV (77%) in HSE06-D3(BJ), 0.21 eV (62%) in rev-vdW-DF2, 0.19 eV (57%) in RPBE. An apparent activation energy of sticking is only a rough measure of the saddle's energy from the gas. RPBE has no dispersion term, so can put a state that dispersion binds, as it does a large adsorbed molecule, far too high. The methods' agreement is therefore also counted without it."], "members": [{"member": "Al(CH₃)₃(g) → Al(CH₃)₂* + CH₃*", "note": "Its own record lists a doubt. In its lowest product a fragment is also bonded to a further atom of the surface, and other members may have missed such a form. Its reaction energy is for the product in which Al(CH₃)₂ goes to the C atom and CH₃ to the Si atom, and its other values are for a path on which Al(CH₃)₂ goes to the Si atom and CH₃ to the C atom.", "r²SCAN+rVV10": -0.78, "HSE06-D3(BJ)": -0.96, "rev-vdW-DF2": -0.66, "RPBE": 0.17}, {"member": "AlCl₃(g) → AlCl₂* + Cl*", "r²SCAN+rVV10": -3.42, "HSE06-D3(BJ)": -4.01, "rev-vdW-DF2": -3.34, "RPBE": -2.0}, {"member": "CH₃Cl(g) → CH₃* + Cl*", "note": "Its own record lists a doubt. Its reaction energy is for the product in which CH₃ goes to the C atom and Cl to the Si atom, and its other values are for a path on which CH₃ goes to the Si atom and Cl to the C atom.", "r²SCAN+rVV10": -0.68, "HSE06-D3(BJ)": -0.9, "rev-vdW-DF2": -0.76, "RPBE": -0.05}, {"member": "C₃H₈(g) → CH(CH₃)₂* + H*", "r²SCAN+rVV10": -0.33, "HSE06-D3(BJ)": -0.43, "rev-vdW-DF2": -0.33, "RPBE": 0.19}, {"member": "GeH₄(g) → GeH₃* + H*", "note": "Its reaction energy is for the product in which GeH₃ goes to the Si atom and H to the C atom, and its other values are for a path on which GeH₃ goes to the C atom and H to the Si atom.", "r²SCAN+rVV10": -0.24, "HSE06-D3(BJ)": -0.38, "rev-vdW-DF2": -0.24, "RPBE": 0.12}, {"member": "NH₃(g) → NH₂* + H*", "r²SCAN+rVV10": -0.19, "HSE06-D3(BJ)": -0.21, "rev-vdW-DF2": -0.2, "RPBE": -0.03}, {"member": "PH₃(g) → PH₂* + H*", "r²SCAN+rVV10": -1.3, "HSE06-D3(BJ)": -1.66, "rev-vdW-DF2": -1.34, "RPBE": -0.66}, {"member": "SiCl₃CH₃(g) → SiCl₂CH₃* + Cl*", "note": "Its reaction energy is for the product in which SiCl₂CH₃ goes to the Si atom and Cl to the C atom, and its other values are for a path on which SiCl₂CH₃ goes to the C atom and Cl to the Si atom.", "r²SCAN+rVV10": -0.51, "HSE06-D3(BJ)": -0.79, "rev-vdW-DF2": -0.66, "RPBE": 0.14}, {"member": "SiCl₄(g) → SiCl₃* + Cl*", "note": "Its reaction energy is for the product in which SiCl₃ goes to the Si atom and Cl to the C atom, and its other values are for a path on which SiCl₃ goes to the C atom and Cl to the Si atom.", "r²SCAN+rVV10": -0.4, "HSE06-D3(BJ)": -0.59, "rev-vdW-DF2": -0.39, "RPBE": 0.23}, {"member": "SiF₄(g) → SiF₃* + F*", "note": "Its own record lists a doubt. Its reaction energy is for the product in which SiF₃ goes to the C atom and F to the Si atom, and its other values are for a path on which SiF₃ goes to the Si atom and F to the C atom.", "r²SCAN+rVV10": -0.32, "HSE06-D3(BJ)": -0.37, "rev-vdW-DF2": -0.27, "RPBE": 0.11}, {"member": "SiHCl₃(g) → SiCl₃* + H*", "note": "Its reaction energy is for the product in which SiCl₃ goes to the Si atom and H to the C atom, and its other values are for a path on which SiCl₃ goes to the C atom and H to the Si atom.", "r²SCAN+rVV10": -0.48, "HSE06-D3(BJ)": -0.71, "rev-vdW-DF2": -0.46, "RPBE": 0.21}, {"member": "SiHCl₃(g) → SiHCl₂* + Cl*", "note": "Its own record lists a doubt. Its reaction energy is for the product in which SiHCl₂ goes to the C atom and Cl to the Si atom, and its other values are for a path on which SiHCl₂ goes to the Si atom and Cl to the C atom.", "r²SCAN+rVV10": -0.48, "HSE06-D3(BJ)": -0.71, "rev-vdW-DF2": -0.46, "RPBE": 0.21}, {"member": "SiH₂Cl₂(g) → SiHCl₂* + H*", "r²SCAN+rVV10": -0.41, "HSE06-D3(BJ)": -0.61, "rev-vdW-DF2": -0.38, "RPBE": 0.17}, {"member": "SiH₂Cl₂(g) → SiH₂Cl* + Cl*", "note": "Its own record lists a doubt. Its reaction energy is for the product in which SiH₂Cl goes to the C atom and Cl to the Si atom, and its other values are for a path on which SiH₂Cl goes to the Si atom and Cl to the C atom.", "r²SCAN+rVV10": -0.43, "HSE06-D3(BJ)": -0.64, "rev-vdW-DF2": -0.39, "RPBE": 0.16}, {"member": "SiH₃CH₃(g) → SiH₂CH₃* + H*", "note": "Its own record lists a doubt. Its reaction energy is for the product in which SiH₂CH₃ goes to the Si atom and H to the C atom, and its other values are for a path on which SiH₂CH₃ goes to the C atom and H to the Si atom.", "r²SCAN+rVV10": -0.6, "HSE06-D3(BJ)": -0.89, "rev-vdW-DF2": -0.69, "RPBE": 0.06}, {"member": "SiH₃Cl(g) → SiH₃* + Cl*", "note": "Its own record lists a doubt. Its reaction energy is for the product in which SiH₃ goes to the C atom and Cl to the Si atom, and its other values are for a path on which SiH₃ goes to the Si atom and Cl to the C atom.", "r²SCAN+rVV10": -0.32, "HSE06-D3(BJ)": -0.58, "rev-vdW-DF2": -0.45, "RPBE": 0.25}, {"member": "SiH₄(g) → SiH₃* + H*", "r²SCAN+rVV10": -0.24, "HSE06-D3(BJ)": -0.36, "rev-vdW-DF2": -0.24, "RPBE": 0.11}, {"member": "Si₂H₆(g) → SiH₃* + SiH₃*", "note": "Its own record lists a doubt.", "r²SCAN+rVV10": -0.62, "HSE06-D3(BJ)": -1.0, "rev-vdW-DF2": -0.72, "RPBE": 0.22}], "agreement": {"margin": 0.03, "all methods but RPBE": {"on_each_member's_sign": {"agree": 18, "disagree": 0}, "on_each_pair's_order": {"agree": 128, "disagree": 6, "too_close_to_tell": 19}}, "all methods": {"on_each_member's_sign": {"agree": 3, "disagree": 14, "too_close_to_tell": 1}, "on_each_pair's_order": {"agree": 61, "disagree": 58, "too_close_to_tell": 34}}, "HSE06-D3(BJ) against r²SCAN+rVV10": {"on_each_member's_sign": {"agree": 18, "disagree": 0}, "on_each_pair's_order": {"agree": 135, "disagree": 2, "too_close_to_tell": 16}, "mean_difference": -0.225, "mean_absolute_difference_as_percent_of_the_mean_size": 34.5, "mean_absolute_difference_in_changes_between_members_as_percent_of_their_mean_size": 25.2}, "rev-vdW-DF2 against r²SCAN+rVV10": {"on_each_member's_sign": {"agree": 18, "disagree": 0}, "on_each_pair's_order": {"agree": 130, "disagree": 5, "too_close_to_tell": 18}, "mean_difference": -0.0128, "mean_absolute_difference_as_percent_of_the_mean_size": 8.3, "mean_absolute_difference_in_changes_between_members_as_percent_of_their_mean_size": 14.6}, "RPBE against r²SCAN+rVV10": {"on_each_member's_sign": {"agree": 3, "disagree": 14, "too_close_to_tell": 1}, "on_each_pair's_order": {"agree": 69, "disagree": 49, "too_close_to_tell": 35}, "mean_difference": 0.631, "mean_absolute_difference_as_percent_of_the_mean_size": 96.7, "mean_absolute_difference_in_changes_between_members_as_percent_of_their_mean_size": 48.4}}}, {"quantity": "the reaction energy, in eV", "methods_and_checks": ["Plane-wave PAW DFT on slabs in the DFT code, with no zero-point terms. A learned potential proposed the structures, r²SCAN+rVV10 converged them, and any other method is a single point on those. This sort of step missed our check against measurements. Against 3 measured activation energies of hydrides' and HCl's sticking on Si(001) and Ge(001), with zero-point terms added and the lowest of our mechanisms for each, r²SCAN+rVV10 was off by 0.33 eV on average (98% of their mean size), and too low in each. On the same structures the error was 0.26 eV (77%) in HSE06-D3(BJ), 0.21 eV (62%) in rev-vdW-DF2, 0.19 eV (57%) in RPBE. An apparent activation energy of sticking is only a rough measure of the saddle's energy from the gas. RPBE has no dispersion term, so can put a state that dispersion binds, as it does a large adsorbed molecule, far too high. The methods' agreement is therefore also counted without it."], "members": [{"member": "Al(CH₃)₃(g) → Al(CH₃)₂* + CH₃*", "note": "Its own record lists a doubt. In its lowest product a fragment is also bonded to a further atom of the surface, and other members may have missed such a form. Its reaction energy is for the product in which Al(CH₃)₂ goes to the C atom and CH₃ to the Si atom, and its other values are for a path on which Al(CH₃)₂ goes to the Si atom and CH₃ to the C atom.", "r²SCAN+rVV10": -3.26, "HSE06-D3(BJ)": -3.72, "rev-vdW-DF2": -3.13, "RPBE": -1.7}, {"member": "B(CH₃)₃(g) → B(CH₃)₂* + CH₃*", "r²SCAN+rVV10": -1.91, "HSE06-D3(BJ)": -2.27, "rev-vdW-DF2": -1.85, "RPBE": -0.34}, {"member": "BH₃(g) → BH₂* + H*", "note": "Its own record lists a doubt.", "r²SCAN+rVV10": -3.78, "HSE06-D3(BJ)": -4.06, "rev-vdW-DF2": -3.74, "RPBE": -3.06}, {"member": "CH₃Cl(g) → CH₃* + Cl*", "note": "Its own record lists a doubt. Its reaction energy is for the product in which CH₃ goes to the C atom and Cl to the Si atom, and its other values are for a path on which CH₃ goes to the Si atom and Cl to the C atom.", "r²SCAN+rVV10": -3.74, "HSE06-D3(BJ)": -4.04, "rev-vdW-DF2": -3.64, "RPBE": -2.62}, {"member": "C₃H₈(g) → CH(CH₃)₂* + H*", "r²SCAN+rVV10": -2.87, "HSE06-D3(BJ)": -3.16, "rev-vdW-DF2": -2.83, "RPBE": -1.85}, {"member": "GeH₄(g) → GeH₃* + H*", "note": "Its reaction energy is for the product in which GeH₃ goes to the Si atom and H to the C atom, and its other values are for a path on which GeH₃ goes to the C atom and H to the Si atom.", "r²SCAN+rVV10": -3.56, "HSE06-D3(BJ)": -3.95, "rev-vdW-DF2": -3.51, "RPBE": -2.89}, {"member": "H₂O(g) → OH* + H*", "r²SCAN+rVV10": -4.51, "HSE06-D3(BJ)": -4.6, "rev-vdW-DF2": -4.34, "RPBE": -3.81}, {"member": "NH₃(g) → NH₂* + H*", "r²SCAN+rVV10": -3.95, "HSE06-D3(BJ)": -4.12, "rev-vdW-DF2": -3.82, "RPBE": -3.23}, {"member": "PH₃(g) → PH₂* + H*", "r²SCAN+rVV10": -3.62, "HSE06-D3(BJ)": -3.99, "rev-vdW-DF2": -3.56, "RPBE": -2.93}, {"member": "SiCl₃CH₃(g) → SiCl₂CH₃* + Cl*", "note": "Its reaction energy is for the product in which SiCl₂CH₃ goes to the Si atom and Cl to the C atom, and its other values are for a path on which SiCl₂CH₃ goes to the C atom and Cl to the Si atom.", "r²SCAN+rVV10": -1.18, "HSE06-D3(BJ)": -1.71, "rev-vdW-DF2": -1.34, "RPBE": 0.06}, {"member": "SiCl₄(g) → SiCl₃* + Cl*", "note": "Its reaction energy is for the product in which SiCl₃ goes to the Si atom and Cl to the C atom, and its other values are for a path on which SiCl₃ goes to the C atom and Cl to the Si atom.", "r²SCAN+rVV10": -1.42, "HSE06-D3(BJ)": -1.97, "rev-vdW-DF2": -1.59, "RPBE": -0.2}, {"member": "SiF₄(g) → SiF₃* + F*", "note": "Its own record lists a doubt. Its reaction energy is for the product in which SiF₃ goes to the C atom and F to the Si atom, and its other values are for a path on which SiF₃ goes to the Si atom and F to the C atom.", "r²SCAN+rVV10": -2.85, "HSE06-D3(BJ)": -3.07, "rev-vdW-DF2": -2.67, "RPBE": -1.49}, {"member": "SiHCl₃(g) → SiCl₃* + H*", "note": "Its reaction energy is for the product in which SiCl₃ goes to the Si atom and H to the C atom, and its other values are for a path on which SiCl₃ goes to the C atom and H to the Si atom.", "r²SCAN+rVV10": -3.47, "HSE06-D3(BJ)": -3.99, "rev-vdW-DF2": -3.49, "RPBE": -2.52}, {"member": "SiHCl₃(g) → SiHCl₂* + Cl*", "note": "Its own record lists a doubt. Its reaction energy is for the product in which SiHCl₂ goes to the C atom and Cl to the Si atom, and its other values are for a path on which SiHCl₂ goes to the Si atom and Cl to the C atom.", "r²SCAN+rVV10": -1.97, "HSE06-D3(BJ)": -2.6, "rev-vdW-DF2": -1.98, "RPBE": -0.43}, {"member": "SiH₂Cl₂(g) → SiHCl₂* + H*", "r²SCAN+rVV10": -3.53, "HSE06-D3(BJ)": -4.0, "rev-vdW-DF2": -3.52, "RPBE": -2.68}, {"member": "SiH₂Cl₂(g) → SiH₂Cl* + Cl*", "note": "Its own record lists a doubt. Its reaction energy is for the product in which SiH₂Cl goes to the C atom and Cl to the Si atom, and its other values are for a path on which SiH₂Cl goes to the Si atom and Cl to the C atom.", "r²SCAN+rVV10": -2.33, "HSE06-D3(BJ)": -2.91, "rev-vdW-DF2": -2.31, "RPBE": -0.98}, {"member": "SiH₃CH₃(g) → SiH₂CH₃* + H*", "note": "Its own record lists a doubt. Its reaction energy is for the product in which SiH₂CH₃ goes to the Si atom and H to the C atom, and its other values are for a path on which SiH₂CH₃ goes to the C atom and H to the Si atom.", "r²SCAN+rVV10": -3.36, "HSE06-D3(BJ)": -3.76, "rev-vdW-DF2": -3.33, "RPBE": -2.62}, {"member": "SiH₃Cl(g) → SiH₃* + Cl*", "note": "Its own record lists a doubt. Its reaction energy is for the product in which SiH₃ goes to the C atom and Cl to the Si atom, and its other values are for a path on which SiH₃ goes to the Si atom and Cl to the C atom.", "r²SCAN+rVV10": -2.41, "HSE06-D3(BJ)": -2.94, "rev-vdW-DF2": -2.37, "RPBE": -1.21}, {"member": "SiH₄(g) → SiH₃* + H*", "r²SCAN+rVV10": -3.38, "HSE06-D3(BJ)": -3.78, "rev-vdW-DF2": -3.35, "RPBE": -2.75}, {"member": "Si₂H₆(g) → SiH₃* + SiH₃*", "note": "Its own record lists a doubt.", "r²SCAN+rVV10": -2.4, "HSE06-D3(BJ)": -3.01, "rev-vdW-DF2": -2.37, "RPBE": -1.14}], "agreement": {"margin": 0.03, "all methods but RPBE": {"on_each_member's_sign": {"agree": 20, "disagree": 0}, "on_each_pair's_order": {"agree": 180, "disagree": 1, "too_close_to_tell": 9}}, "all methods": {"on_each_member's_sign": {"agree": 19, "disagree": 1}, "on_each_pair's_order": {"agree": 171, "disagree": 11, "too_close_to_tell": 8}}, "HSE06-D3(BJ) against r²SCAN+rVV10": {"on_each_member's_sign": {"agree": 20, "disagree": 0}, "on_each_pair's_order": {"agree": 180, "disagree": 1, "too_close_to_tell": 9}, "mean_difference": -0.408, "mean_absolute_difference_as_percent_of_the_mean_size": 13.7, "mean_absolute_difference_in_changes_between_members_as_percent_of_their_mean_size": 17.1}, "rev-vdW-DF2 against r²SCAN+rVV10": {"on_each_member's_sign": {"agree": 20, "disagree": 0}, "on_each_pair's_order": {"agree": 184, "disagree": 0, "too_close_to_tell": 6}, "mean_difference": 0.038, "mean_absolute_difference_as_percent_of_the_mean_size": 2.5, "mean_absolute_difference_in_changes_between_members_as_percent_of_their_mean_size": 9.3}, "RPBE against r²SCAN+rVV10": {"on_each_member's_sign": {"agree": 19, "disagree": 1}, "on_each_pair's_order": {"agree": 177, "disagree": 8, "too_close_to_tell": 5}, "mean_difference": 1.06, "mean_absolute_difference_as_percent_of_the_mean_size": 35.5, "mean_absolute_difference_in_changes_between_members_as_percent_of_their_mean_size": 37.2}}}]}